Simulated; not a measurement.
{"formula": "BaMg(CO3)2", "space_group": "R-3c", "property": "point defect", "of": {"defect": "K on Ba's site"}, "method": {"name": "r²SCAN supercell at one k-point, searched from several starting structures in PBEsol, relaxed in VASP, given its energies by single points in our DFT code, corrected for its size, and set against HSE06's band edges", "program": "VASP 6.6.1 for the supercells' structures, with our DFT code for their energies, our DFT code for the band edges and the permittivity, and pydefect 0.10.1 for the correction", "known_error": "Twenty-four acceptors' levels were 0.26 eV from measured ones on average, and mostly too deep, and localised holes were up to 0.8 eV too deep; formation energies were 0.5 eV off for Schottky and Frenkel pairs, nearly all in halides, and a like calculation of neutral oxygen vacancies was 0.8 eV off. All those tests but the oxygen vacancies' had VASP's energies for the supercells, and not our DFT code's. The cells weren't relaxed again in our DFT code, which would usually change the energies only slightly. A capture's relaxation and emission peak are more sensitive to that."}, "notes": ["Charges from +1 to −1 were calculated, in a supercell of 80 atoms whose images lie 10.0 Å apart. There, at one mean-value k-point, away from Γ, VASP relaxed eight defect structures with PBEsol, and then, with r²SCAN, the best at each charge that the defect held. A relaxation stops, often at its first step in the second functional, once it is predicted to gain under 4 meV more in the first or 8 meV in the second, and that gain is counted. One that runs out of steps may have up to 50 meV left. The size correction (after Kumagai and Oba) uses a static permittivity of 8.6 to 13.8 by axis.", "The remaining notes are on the crystal's structure and ground state.", "The gap in r²SCAN is typically 20 to 30% too narrow, by our tests."], "caution": "Some of these results are doubtful; see the notes after them.", "values": {"host_band_gap_eV": 6.28, "stable_charges": [0, -1], "further_charges_may_be_stable": true, "transition_levels": [{"charges": "0/-1", "above_valence_band_eV": 1.51, "below_conduction_band_eV": 4.77, "kind": "hole localised at the defect"}], "formation_energy_with_fermi_level_at_valence_band_top_eV": {"0": 0.77, "-1": 2.28}, "formation_energy_with_fermi_level_in_mid_gap_eV": -0.86, "growth_for_these_energies": {"favours_the_defect": "most", "chemical_potentials_from_elements_at_0_K_eV": {"K": -3.11, "Ba": -6.86}, "in_equilibrium_with": ["O₂ gas at 1000 K and 1 bar", "solid BaCO₃ from the Materials Project", "solid K₂C₂O₅ from our own calculations"]}, "unpaired_electrons": {"0": 1, "-1": 0}, "capture_of_a_carrier": {"charge_before": 0, "captures": "electron", "zero_phonon_line_eV": 4.76, "relaxation_energy_eV": 1.24, "mean_phonon_energy_meV": 74, "huang_rhys_factor": null, "classical_barrier_to_nonradiative_capture_eV": 2.5, "emission_peak_if_radiative_eV": 3.52, "emission_width_at_300_K_eV": 0.76}}, "structure": {"cell": {"a": 5.025, "c": 33.491}, "sites": [["Ba", "6a", 0, 0, 0.25], ["Mg", "6b", 0, 0, 0], ["C", "12c", 0, 0, 0.1306], ["O", "36f", 0.0418, 0.482, 0.2962]], "relaxed_in": "r²SCAN", "starting_structure": "a calculated one from the Materials Project"}, "ground_state": {"method": "r²SCAN", "program": "our DFT code", "energy_above_hull_meV_per_atom": 1, "magnetic_order": "none"}, "notes_on_the_results": {"notes": ["Aligned by the mean electrostatic potential, HSE06's valence-band top lies 0.90 eV below r²SCAN's, and its conduction-band bottom 0.44 eV above r²SCAN's, whose gap is 4.94 eV with the supercell's settings. Unless it is said below, a deep level stays put while those edges move, so its depth changes by that edge's shift.", "The formation energies and levels are from single points in our DFT code with r²SCAN, at the same k-point, on the structures that VASP relaxed: the perfect cell's and the defect's at charges of +1, 0 and −1, and also as the trapped hole distorts it. The elements' energies are our DFT code's too, as the chemical potentials are. The structures, the spins, the orbitals that decide which states count and the relaxation that follows a capture are VASP's. So are r²SCAN's own gap and band edges above, and the energy by which the perfect crystal traps a carrier, which therefore compares only roughly with the energies here.", "At the level (0/−1) the hole is localised on and around one O (one with 1 Ba, 1 C, 1 K and 1 Mg neighbours). Its energy is taken from the orbital that it empties, in the distorted cell with that orbital filled, since r²SCAN would spread it out, and moves with the valence-band top from r²SCAN to HSE06. It isn't known whether the defect can turn positive, since no starting structure put a second hole into the first one's distortion.", "At a charge of −1, it has 12 O at 2.81 to 3.24 Å and 6 C at 3.32 Å, where Ba had 12 O at 2.79 to 3.12 Å and 6 C at 3.30 Å. At a charge of 0 the defect has the localised hole. 46% of its orbital is on one O, with 49% in all on two more O nearby. The first O's bond to C, of 1.28 Å, hardly changes, its bond to Mg, of 2.02 Å, lengthens by 0.15 Å, its bond to K, of 2.81 Å, lengthens by 0.14 Å, and its bond to Ba, of 3.17 Å, lengthens by 0.17 Å.", "At a charge of 0 the defect can capture an electron from the conduction-band bottom, which frees 4.76 eV. The atoms then move, by 4.6 amu^½ Å in mass-weighted distance, and give 1.24 eV to phonons, so the emission peaks at 3.52 eV. Of that relaxation, 0.47 eV is the correction for the cell's size, mostly for the ions' polarisation beyond it. The motion and its forces are only those within the cell. By the forces that set off that motion, the phonons' mean energy is 74 meV, and so the Huang–Rhys factor is 17. That makes the band 0.72 eV wide at half its height in the cold, and 0.76 eV at 300 K. The two states' parabolas cross 2.5 eV up, which is the classical barrier to capture without light. Any error in HSE06's gap passes into these energies. Stiff modes rule the phonons' mean energy, and far softer ones the atoms' motion, so that Huang–Rhys factor can't be trusted. The electron is taken from its band's edge, though by this method it first traps itself in this crystal, by 1.67 eV, which would lower the zero-phonon line by as much. In our tests in GaN, this method's emission peaks were 0.15 to 0.9 eV too low.", "By this method a hole also traps itself in the perfect crystal, by 0.89 eV, so no more than the rest of its depth binds it to the defect.", "O₂ is taken as no richer than at 1000 K and 1 bar, and all else is at 0 K. With the Fermi level less than 4.00 eV below the conduction-band bottom its energy is below zero, so it would form until it had pushed the Fermi level back.", "Only the nearest neighbours are listed, so longer bonds may be left out. HSE06 often makes so wide a gap too narrow, by a few tenths of an eV or, in the widest, by over 2 eV, so levels may lie further from one edge or both than is given, and one just inside the true gap may be missed. The edges' error also passes into the formation energies of charged states, and of those with a shallow or localised carrier."]}, "run_times": {"this_property": ["Our DFT code, r²SCAN single point (20 atoms, 49 k-points): 8 s on 4 vCPUs (AMD EPYC).", "Our DFT code, HSE06 single point (20 atoms, 25 k-points): 23 s on 16 vCPUs (AMD EPYC).", "Our DFT code, r²SCAN single point with band energies (20 atoms, 100 k-points, bands at 4 k-points): 11 s on 4 vCPUs (AMD EPYC).", "Our DFT code, r²SCAN DFPT Γ-point phonons, permittivity and Born charges with their ground state (20 atoms, 49 k-points, further k-points of its own for the field's response): 29 s on 16 vCPUs (AMD EPYC).", "pydefect, finite-size charge corrections, 18 runs: 2 to 4 s each on 4 vCPUs (Intel Xeon), summing to 41 s.", "Our DFT code, r²SCAN single point, 5 runs (80 atoms, 1 k-point): from 17 s (charged cell) to 40 s (spin-polarised) on 4 vCPUs (Intel Xeon), summing to 2.1 min.", "Our DFT code, r²SCAN single point with band energies (20 atoms, 100 k-points, bands at 14 k-points): 10 s on 4 vCPUs (Intel Xeon).", "Its runs, timed or not, include those on the perfect crystal, and any on an element, but not those behind its hull of competing phases."]}}